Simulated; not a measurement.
{"material": "amorphous Si₃₂Te₆₃Se₅", "nominal_atomic_percent": {"Se": 5.0, "Si": 32.0, "Te": 63.0}, "how_its_cells_were_made": "A learned potential (a NEP) cooled 6 melts of about 100 atoms (starting temperature 1200 K) at 0.7 K/ps, under 0.3 GPa, and another, PET-MAD, annealed them. VASP, in r²SCAN+rVV10 without spin, then relaxed each glass's atoms and volume at 0 K. The melts were cooled under a load, which was chosen to bring six trial glasses near their measured densities. So fast a quench leaves more disorder than a real glass has, and the composition may really crystallise or unmix.", "cell": "Number 1 of 6. One cell's values scatter about the glass's.", "atoms_in_the_cell": {"Se": 5, "Si": 32, "Te": 63}, "structure": {"method": "A learned potential's quench, last relaxed in r²SCAN+rVV10 by our DFT code.", "cubic_cell_side_angstrom": 15.219, "positions_angstrom": {"Se": [[0.11, 12.05, 1.1], [4.84, 9.0, 1.99], [1.09, 7.23, 6.62], [3.08, 12.13, 13.8], [5.6, 3.48, 6.13]], "Si": [[8.75, 1.83, 3.0], [5.34, 6.93, 6.88], [4.7, 1.66, 14.18], [13.61, 11.63, 14.78], [9.49, 14.12, 5.24], [13.86, 4.37, 2.19], [8.87, 12.05, 6.17], [11.12, 9.07, 9.83], [13.42, 6.4, 10.45], [9.92, 10.03, 3.14], [2.63, 14.38, 13.97], [0.57, 13.64, 8.66], [2.53, 8.21, 5.11], [6.69, 4.47, 4.41], [10.08, 10.68, 0.91], [1.15, 5.7, 11.63], [10.77, 10.8, 6.77], [4.0, 4.94, 6.85], [2.01, 11.04, 0.31], [8.53, 1.23, 8.4], [1.97, 14.89, 5.58], [3.45, 7.75, 13.66], [4.27, 3.89, 13.4], [6.14, 10.02, 0.37], [10.76, 3.21, 0.03], [1.03, 2.02, 3.81], [7.32, 13.71, 9.51], [3.3, 10.73, 2.28], [6.12, 4.51, 9.64], [0.0, 13.2, 11.79], [7.52, 2.76, 1.23], [1.96, 5.31, 5.7]], "Te": [[10.1, 7.52, 2.8], [15.08, 15.03, 4.19], [8.16, 10.44, 11.53], [14.41, 6.84, 12.75], [0.05, 4.95, 9.49], [6.9, 6.92, 4.87], [12.13, 2.61, 9.49], [8.42, 8.83, 0.23], [12.42, 12.18, 8.1], [8.83, 4.74, 0.44], [3.17, 12.73, 5.86], [1.35, 9.93, 3.72], [3.37, 1.41, 4.42], [12.19, 7.22, 4.7], [2.04, 12.58, 10.43], [12.31, 9.61, 0.36], [9.06, 3.73, 4.59], [1.48, 8.62, 15.0], [3.34, 0.5, 0.76], [0.09, 3.54, 5.65], [10.33, 7.79, 11.78], [10.43, 0.73, 6.66], [8.37, 3.74, 8.68], [3.05, 7.28, 11.22], [9.89, 8.59, 7.59], [12.04, 10.61, 4.5], [0.81, 3.2, 1.58], [4.09, 0.22, 12.16], [13.54, 8.63, 9.24], [1.65, 0.56, 7.9], [9.39, 14.97, 10.24], [9.6, 12.92, 15.12], [12.83, 4.58, 15.08], [12.31, 13.77, 14.85], [11.1, 1.46, 1.98], [6.52, 6.98, 9.12], [10.29, 1.8, 13.21], [11.5, 13.39, 3.86], [7.64, 14.91, 3.67], [1.96, 3.44, 12.49], [7.19, 11.68, 7.98], [13.88, 14.5, 10.08], [4.18, 5.78, 15.09], [6.5, 12.73, 11.69], [10.66, 11.46, 10.56], [6.46, 3.95, 12.06], [6.19, 0.32, 8.16], [6.32, 12.44, 0.66], [4.5, 12.71, 3.3], [11.17, 5.26, 10.4], [12.66, 2.96, 3.93], [15.09, 12.08, 6.8], [2.99, 6.21, 3.58], [3.75, 3.85, 9.09], [14.41, 10.93, 12.51], [5.45, 3.59, 2.33], [7.81, 10.68, 4.34], [7.11, 1.01, 14.7], [0.2, 14.92, 13.65], [12.82, 1.95, 12.06], [4.34, 9.24, 6.54], [14.34, 6.73, 3.01], [5.33, 9.35, 13.26]]}}, "density": {"method": "The volume that VASP's r²SCAN+rVV10 gave after the learned potential's quench.", "known_error": "It was about 4% under the measured density in 32 chalcogenide glasses and films.", "g_per_cm3": 4.4}, "thermal_conductivity": {"method": "Calculated by the harmonic theory of Allen and Feldman, in r²SCAN+rVV10 without spin, by our plane-wave PAW DFT code. That relaxed the cell's atoms again at its volume, to 0.003 eV/Å, and found its force constants by perturbation theory, at 300 eV and Γ. They were interpolated to 4×4×4 wavevectors, with the long-ranged forces of the Born charges. A mode's diffusivity sums its couplings to the others by the heat flux, and we gave that sum's delta function a Gaussian's standard deviation of 0.35 meV, which is four spacings of the lower half of the modes. The modes have Bose–Einstein statistics, and the structure is frozen at every temperature. Anharmonicity, the long free paths of sound waves, any electrons' heat and a film's interfaces are left out.", "known_error": "It usually reads low, and it failed its check on changes. For about 35 chalcogenide glasses and films at room temperature, it gave a median of about 0.75 of the measured value, and 0.6 to 1.15 for eight in ten. Most bulk selenides read about 0.7, as did Ge₂Sb₂Te₅, the best-measured film, while one laboratory's films and two Te-rich glasses mostly read high. It followed the changes among bulk Ge–Ga–Se glasses, but among like tellurides it did worse than assuming none. Other temperatures are unchecked, and many such glasses soften or crystallise below 600 K.", "at_300_k_w_per_m_k": 0.127, "along_x_y_and_z_at_300_k_w_per_m_k": [0.126, 0.132, 0.123], "by_temperature_w_per_m_k": {"100 K": 0.111, "150 K": 0.119, "200 K": 0.123, "250 K": 0.126, "300 K": 0.127, "400 K": 0.129, "500 K": 0.13, "600 K": 0.13}}, "dielectric_response": {"method": "Perturbation theory in r²SCAN+rVV10 by our DFT code, on one shifted k-point, with the ions' part from the harmonic modes at Γ. One soft mode can dominate that part in a cell.", "known_error": "These weren't checked against measurements, and defect levels in a quenched cell's gap can inflate them. In 99 chalcogenide cells the electronic constant was a median 6% above that of a method in VASP, and the static one 9%.", "electronic_dielectric_constant": 9.16, "static_dielectric_constant": 15.4, "mean_born_charges_e": {"Se": -1.54, "Si": 1.87, "Te": -0.83}}, "run_times": ["r²SCAN+rVV10 relaxation, perturbation theory with a field and Allen–Feldman sums in our DFT code (100 atoms): 2,356 s on 16 vCPUs (AMD EPYC)."]}